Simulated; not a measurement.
{"subject": "Diffusion of one W adatom on one layer of pseudomorphic Ir on Ru(0001)", "series": ["Adatoms on one layer of pseudomorphic Ir on Ru(0001), in which the adatom changes", "W adatoms on Ru(0001), with a pseudomorphic cap beneath them, in which the cap changes"], "substrate": "The cell has Ir₁₆Ru₄₈ and one adatom, in 10.79 × 10.79 Å at 60°, and is 21.9 Å high. It was cut from the hcp crystal (a = 2.697 Å in r²SCAN+rVV10, and r²SCAN+rVV10's c/a of 1.577), with close-packed rows along x, and its lowest 32 atoms are held. The added element's arrangement is a chosen model, begun on the sites that continue the metal's own stacking, and wasn't compared with others, such as mixed, clustered or misfitted ones. The clean slab was relaxed in each semilocal method, also from one random shake, which found nothing lower by over 0.02 eV. No other reconstruction was tried, whatever the real face does.", "method": {"r²SCAN+rVV10": "Plane-wave PAW in the DFT code, with a cutoff of 570 eV (the middle of a smooth one), 3 × 3 k-points centred on Γ, Gaussian smearing of 0.15 eV extrapolated to zero, and a dipole correction. Sites and saddles were run without spin, unless a test of each found a lower magnetic state. Each site and saddle is converged to 0.03 eV/Å on DFT's own forces, and each saddle's DFT curvature along its path is negative or nearly zero, unless a doubt says otherwise. Forces had an SCF tolerance of 1e-6 eV an atom, which is looser than the default. Each energy had the default, and the program's search for lower electronic states.", "PBEsol": "Converged in the same way at its own lattice constant (-0.2%), with a cutoff of 420 eV. Its points began at r²SCAN+rVV10's, and it had no search of its own for other sites or paths.", "RPBE": "Converged in the same way at its own lattice constant (+1.4%), with a cutoff of 420 eV. Its points began at r²SCAN+rVV10's, and it had no search of its own for other sites or paths.", "search": "The learned potential PET-MAD-S v1.6.0 and then PET-OMAD-S v1.0.0, corrected to this case's 11 r²SCAN+rVV10 points, proposed the structures. From 6 unlike places it found 2 sites and traced 2 paths between sites, and 4 exchanges with one surface atom, of which DFT followed the lowest if it came within about 0.6 eV of the hops. Every energy here is DFT's, but which sites a saddle joins, and the stability of each point in other directions, rest on that corrected potential. An exchange that DFT didn't follow can still end far below the adatom's lowest site.", "left_out": "The energies have no zero-point or thermal part, and no spin–orbit coupling. The cell is neutral, and the surface has no defects but those named."}, "known_errors": ["No measurement on a strained, capped, alloyed or partly covered metal was compared. Against 87 measured barriers on flat faces, mostly of metals, r²SCAN+rVV10's median error is 26% (0.08 eV), more often too high than too low, which misses our mark of 20%. Between cases that share an adatom or a substrate and differ by over 0.1 eV, it has the right order in 169 of 186 pairs, with a mean error of 47% of the mean difference. The measurements have errors too, and those of different laboratories sometimes differ severalfold. On the 67 that all three have, the median errors are 25% in r²SCAN+rVV10, 26% in PBEsol and 19% in RPBE.", "Against 26 measured adsorption energies of metal atoms, nearly all on metals, r²SCAN+rVV10's median error is 26% (0.53 eV; always guessing the measured median gives 15%), and it binds too strongly in 21. That misses our mark of 10%.", "A harder search from other starts, begun on another potential, was made for 24 random cases of this sort. It changed none of 31 barriers by over 0.03 eV, and 2 more had a value in only one of the searches. Rearranged structures are only met by chance, and it met one over 0.1 eV below the usual search's lowest in 1 of those cases. In one its lowest site was 1.6 eV (20%) higher.", "In 15 random cases on flat metals, two more layers with a finer k-mesh and more vacuum changed barriers by a mean of 0.01 eV (2% of their mean size) and at most 0.03 eV, and adsorption energies by a mean of 0.04 eV (1% or less of their mean size) and at most 0.14 eV. In 1 case the larger cell gave no barrier. In one more the two cells' lowest sites were unlike structures, 2.8 eV apart.", "In 11 random cases on flat metals, a wider cell changed barriers by a mean of 0.01 eV (3% of their mean size) and at most 0.07 eV, and adsorption energies by a mean of 0.04 eV (1% of their mean size) and at most 0.11 eV. In one more the two cells' lowest sites were unlike structures, 1.1 eV apart."], "meanings": "An adsorption energy is from the clean slab and the free atom, and is negative where the atom binds. A barrier for hopping is the highest saddle on the lowest route that was found from the adatom's lowest site to a copy of it, less that site's energy. A structure counts as rearranged, and not as a site, if an atom of the slab has left its place, or if the adatom lies over 2 Å below where it would touch the slab from above (by covalent radii).", "energies_eV": {"barrier for hopping, in the easiest direction": {"r²SCAN+rVV10": 0.697, "PBEsol": 0.697, "RPBE": 0.677}, "adsorption energy": {"r²SCAN+rVV10": -6.559, "PBEsol": -7.374, "RPBE": -6.116}}, "agreement_between_methods": ["The barrier for hopping spans 0.020 eV among these 3 methods, or 3% of their mean size.", "The adsorption energy spans 1.258 eV among these 3 methods, or 19% of their mean size.", "They agree on the sign of each energy that more than one of them gives."], "rates_per_second": {"about": "At 25, 100, 250 and 400 °C, for crossing one copy of that saddle from the site that its barrier counts from, by transition-state theory with no tunnelling or recrossing. Every method takes r²SCAN+rVV10's prefactors, which treat the adatom alone, on a held slab, as a quantum harmonic oscillator. The prefactors haven't been checked against measurements, and an error of 0.1 eV in a barrier changes a rate 49-fold at 25 °C and 5.6-fold at 400 °C.", "hopping, in the easiest direction": {"prefactor": "3.1e12, 3.1e12, 3.1e12, 3.1e12 (from vibrations of 3.6, 3.6 and 6.3 THz at the site, and 4.3 and 6.1 THz across the saddle)", "r²SCAN+rVV10": "5.2e0, 1.2e3, 6.0e5, 1.9e7", "PBEsol": "5.2e0, 1.2e3, 6.0e5, 1.9e7", "RPBE": "1.1e1, 2.3e3, 9.4e5, 2.7e7", "fastest_over_slowest": "2.2, 1.9, 1.6, 1.4"}}, "routes_in_r²SCAN+rVV10": {"barrier for hopping, in the easiest direction": "Routes of this height span the whole plane. On the corrected potential one of them has 2 moves, of 1.6 and 1.6 Å, and advances by (2.7, 0.0) Å."}, "sites_and_saddles_in_r²SCAN+rVV10": {"lowest site": {"place": "an hcp hollow (above an atom of the second layer)", "nearest_neighbours_A": "3 Ir at 2.34", "height_over_the_clean_slab's_outermost_atom_A": 1.77, "most_displaced_atom_of_the_slab": "Ir, by 0.17 Å", "adatom's_Bader_charge_e": 0.83, "adatom's_Hirshfeld_moment_muB": 0.0, "change_in_the_work_function_eV": -0.99, "atoms_around_the_adatom_A": "W 0.00 0.00 0.00; Ir 0.00 1.67 -1.64; Ir 1.45 -0.84 -1.64; Ir -1.45 -0.84 -1.64; Ir 2.73 1.58 -1.77; Ir -2.73 1.58 -1.77; Ir 0.00 -3.15 -1.77; Ru 0.00 0.00 -3.90"}, "saddle of the hop": {"energy_over_the_lowest_site_eV": 0.697, "place": "a bridge", "nearest_neighbours_A": "2 Ir at 2.29, 1 Ir at 2.71", "height_over_the_clean_slab's_outermost_atom_A": 1.75, "most_displaced_atom_of_the_slab": "Ir, by 0.19 Å", "adatom's_Bader_charge_e": 0.81, "adatom's_Hirshfeld_moment_muB": 0.0, "change_in_the_work_function_eV": -0.96, "adatom's_rough_share_of_the_motion_along_the_path": 0.84, "atoms_around_the_adatom_A": "W 0.00 0.00 0.00; Ir 0.81 1.29 -1.70; Ir -0.72 -1.35 -1.70; Ir -1.93 1.11 -1.56; Ir 2.07 -1.19 -1.63; Ir -3.36 -1.23 -1.74; Ir -0.61 3.52 -1.74; Ru 0.74 -0.43 -3.89; Ir 3.48 1.14 -1.76; Ir 0.75 -3.58 -1.76"}, "other site 1": {"energy_over_the_lowest_site_eV": 0.273, "place": "an fcc hollow (above no atom of the second layer)", "nearest_neighbours_A": "3 Ir at 2.34", "height_over_the_clean_slab's_outermost_atom_A": 1.81, "most_displaced_atom_of_the_slab": "Ir, by 0.20 Å", "adatom's_Bader_charge_e": 0.84, "adatom's_Hirshfeld_moment_muB": 0.0, "change_in_the_work_function_eV": -0.98, "atoms_around_the_adatom_A": "W 0.00 0.00 0.00; Ir 0.00 -1.66 -1.64; Ir -1.44 0.83 -1.64; Ir 1.44 0.83 -1.64; Ir 2.74 -1.58 -1.79; Ir 0.00 3.16 -1.79; Ir -2.74 -1.58 -1.79"}}, "clean_surface": {"work_function_eV": {"r²SCAN+rVV10": 5.51, "PBEsol": 5.52, "RPBE": 5.24}, "top_layer's_d_band_centre_from_the_Fermi_level_eV": {"r²SCAN+rVV10": {"Ir": -2.33}}}, "free_atom": {"moment_muB": {"r²SCAN+rVV10": 6.0, "PBEsol": 6.0, "RPBE": 6.0}, "note": "Each is that method's lowest state, while the real atom has 4 unpaired electrons (by ASE's table)."}, "run_times": ["r²SCAN+rVV10 relaxation of a bulk metal in the DFT code (2 atoms): 12 s on 8 vCPUs (AMD EPYC).", "r²SCAN+rVV10 relaxation of a clean slab (64 atoms): 527 s on 16 vCPUs (AMD EPYC).", "search for sites and paths on the learned potential PET-MAD-S v1.6.0 (65 atoms): 177 s on 8 vCPUs (AMD EPYC).", "r²SCAN+rVV10 single points that steer the search in the DFT code, 2 runs (65 atoms): 335 to 496 s each on 16 vCPUs (AMD EPYC 9755, Intel Xeon 6975P-C).", "search for sites and paths on the learned potential PET-OMAD-S v1.0.0, corrected to the DFT points so far, 2 runs (65 atoms): 75 to 98 s each on 8 vCPUs (AMD EPYC, Intel Xeon).", "r²SCAN+rVV10 points that settle a minimum, and its search for lower states, in the DFT code, 2 runs (65 atoms): 1,043 to 1,425 s each on 16 vCPUs (Intel Xeon 6975P-C).", "r²SCAN+rVV10 points that settle a saddle, and its search for lower states, in the DFT code (65 atoms): 1,139 s on 16 vCPUs (Intel Xeon 6975P-C).", "r²SCAN+rVV10 single point of a clean slab, with the search for lower states, in the DFT code (64 atoms): 527 s on 16 vCPUs (AMD EPYC).", "r²SCAN+rVV10 states of a free atom in the DFT code (1 atoms): 43 s on 8 vCPUs (AMD EPYC).", "r²SCAN+rVV10 single points for the adatom's vibrations in the DFT code, 2 runs (65 atoms): 363 to 533 s each on 16 vCPUs (Intel Xeon).", "PBEsol relaxation of a bulk metal in the DFT code (2 atoms): 8 s on 8 vCPUs (AMD EPYC).", "PBEsol relaxation of a clean slab, 2 runs (64 atoms): 15 to 178 s each on 16 vCPUs (AMD EPYC).", "PBEsol single point of a clean slab, with the search for lower states, in the DFT code (64 atoms): 186 s on 16 vCPUs (AMD EPYC).", "PBEsol states of a free atom in the DFT code (1 atoms): 13 s on 8 vCPUs (AMD EPYC).", "PBEsol points that settle a minimum, and its search for lower states, in the DFT code, 2 runs (65 atoms): 383 to 406 s each on 16 vCPUs (Intel Xeon).", "PBEsol points that settle a saddle, and its search for lower states, in the DFT code (65 atoms): 844 s on 16 vCPUs (Intel Xeon).", "RPBE relaxation of a bulk metal in the DFT code (2 atoms): 8 s on 8 vCPUs (AMD EPYC).", "RPBE relaxation of a clean slab, 2 runs (64 atoms): 17 to 182 s each on 16 vCPUs (AMD EPYC).", "RPBE single point of a clean slab, with the search for lower states, in the DFT code (64 atoms): 224 s on 16 vCPUs (AMD EPYC).", "RPBE states of a free atom in the DFT code (1 atoms): 13 s on 8 vCPUs (AMD EPYC).", "RPBE points that settle a minimum, and its search for lower states, in the DFT code, 2 runs (65 atoms): 366 to 506 s each on 16 vCPUs (Intel Xeon, Intel Xeon 6975P-C).", "RPBE points that settle a saddle, and its search for lower states, in the DFT code (65 atoms): 471 s on 16 vCPUs (AMD EPYC 9755)."]}